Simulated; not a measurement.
{"formula": "Rb3CuF7", "space_group": "P4/mbm", "property": "electric field gradients and quadrupole couplings", "method": {"name": "r²SCAN", "program": "dft", "known_error": "In our tests on 74 crystals, none a known magnet or with a U, 83 quadrupole couplings lay typically 10% from the measured ones, but small ones can be far off, and in four salts with nearly degenerate d orbitals Fe's Mössbauer splittings were mostly 1.6 to 3 times too large."}, "notes": ["The gradients are for atoms at rest. Vzz is the tensor's principal value of largest size. A coupling is the size of eQVzz/h, for the isotope's tabulated quadrupole moment Q (Stone, IAEA, INDC(NDS)-0833, 2021). A site's number counts its element's sites in the structure's order.", "The remaining notes are on the crystal's structure and ground state.", "Without a U, r²SCAN can turn an insulating oxide or halide with moments into a metal.", "r²SCAN can give a metal moments that are too large, or that the real one lacks, and can choose the wrong order."], "caution": "Some of these results are doubtful; see the notes after them.", "structure": {"cell": {"a": 7.869, "c": 5.973}, "sites": [["Rb", "2a", 0, 0, 0], ["Rb", "4h", 0.1835, 0.6835, 0.5], ["Cu", "2d", 0, 0.5, 0], ["F", "2b", 0, 0, 0.5], ["F", "4g", 0.1589, 0.6589, 0], ["F", "8k", 0.3829, 0.8829, 0.2223]], "relaxed_in": "r²SCAN", "starting_structure": "a calculated one from the Alexandria database"}, "values": {"sites": {"Rb1": {"Vzz_1e21_V_per_m2": -0.75, "asymmetry": 0.02, "isotope": "87Rb", "quadrupole_coupling_size_MHz": 2.43, "highest_NQR_line_MHz": 1.22}, "Rb2": {"Vzz_1e21_V_per_m2": 0.38, "asymmetry": 0.83, "isotope": "87Rb", "quadrupole_coupling_size_MHz": 1.24, "highest_NQR_line_MHz": 0.687}, "Cu": {"Vzz_1e21_V_per_m2": 11.2, "asymmetry": 0.04, "Vzz_axis": "at right angles to c (towards a neighbouring F)", "isotope": "63Cu", "quadrupole_coupling_size_MHz": 59.6, "highest_NQR_line_MHz": 29.8}, "F1": {"Vzz_1e21_V_per_m2": 2.32, "asymmetry": 0.99}, "F2": {"Vzz_1e21_V_per_m2": 24.5, "asymmetry": 0.01}, "F3": {"Vzz_1e21_V_per_m2": 17.9, "asymmetry": 0.01}}}, "ground_state": {"method": "r²SCAN", "program": "dft", "energy_above_hull_meV_per_atom": 7, "magnetic_order": "ferrimagnetic", "kind_of_order_is_decided_in_this_method": false}, "notes_on_the_results": {"notes": ["Among the atoms of Cu, Vzz lies along 2 different directions.", "By Löwdin's projections, Cu's d orbitals hold 8.72 electrons, and dxy + dx²−y² − (dxz + dyz)/2 − dz² is +0.26, with z along the axis of Vzz. These counts move charge from anions to cations, so they compare only between sites with like neighbours, and to about 0.03 electron. A positive imbalance makes Vzz more positive, but uneven p orbitals, which aren't counted, often outweigh it.", "At Rb1, Rb2, F1, F2 and F3, a coarser mesh of k-points may change the gradient by up to a quarter, or by 0.04 × 10²¹ V/m² where it is small.", "The gradients are those of the magnetic state, whose order, uneven filling of the orbitals or slight distortion can give a site a gradient or an asymmetry that the structure's symmetry forbids. Where it makes a site's atoms differ, the largest is given. Vzz runs from +0.35 to +0.38 at Rb2. An NQR line leaves out the hyperfine field of that order, which would split it.", "Where the asymmetry is near 1, Vzz's sign and axis say little.", "The remaining notes are on the crystal's structure and ground state.", "The magnetic order is undecided, since the lowest states are too close to rank with confidence.", "The ground state's Fermi level lies less than 0.1 eV below a gap of about 0.8 eV, with 2 holes between them for every 22 atoms."]}, "run_times": {"this_property": ["r²SCAN single point with electric field gradients, 2 runs (22 atoms, spin-polarised): 43 s (250 k-points) and 2.2 min (504 k-points) on 16 vCPUs (AMD EPYC).", "r²SCAN single point (22 atoms, 250 k-points, spin-polarised): 47 s on 16 vCPUs (AMD EPYC).", "Together these used 59 vCPU-minutes."]}}